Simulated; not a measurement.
{"formula": "Cs2Li2PbBr6", "space_group": "C2/m", "property": "relaxed structure and formation energy", "method": {"name": "r²SCAN+rVV10", "program": "dft"}, "notes": ["The values with spin–orbit coupling rest on a further run, with no atom moved. All the others leave it out. In our tests on four compounds of Pb, formation energies lay 0.12 eV per atom below measured enthalpies on average without the coupling, and 0.03 below with it.", "The hull is built from a list of measured and predicted phases of these elements, in the same method. Most of those were relaxed by a learned potential and then loosely by DFT, which in a few left the potential's cell as it was.", "Without spin–orbit coupling, which lowers free atoms of Tl, Pb, Bi and Po, the cohesive energy is too high.", "A label such as Br1 counts that element's sites, in the structure's order.", "The formation energy is relative to bcc Cs, bcc Li, fcc Pb and solid Br₂.", "Our list of phases has no other structure of this formula, so none was compared.", "Without spin–orbit coupling, the gap in r²SCAN+rVV10 of a halide of Tl or Pb is typically about 10% too narrow.", "With spin–orbit coupling a gap in r²SCAN+rVV10 is usually too narrow, so it needn't be nearer the real one than the gap without."], "values": {"formation_energy_eV_per_atom": -1.619, "energy_above_hull_meV_per_atom": 65, "cohesive_energy_eV_per_atom": 3.15, "band_gap_eV": 3.94, "gap_is_direct": false, "least_direct_gap_eV": 4.19, "density_g_per_cm3": 4.03, "volume_Å3_per_atom": 36.2, "magnetic_order": "none", "formation_energy_with_spin_orbit_eV_per_atom": -1.591, "band_gap_with_spin_orbit_eV": 3.36, "least_direct_gap_with_spin_orbit_eV": 3.62, "dimensions_of_bonding": 3, "is_polar": false, "nearest_neighbours_Å": {"Li–Br": 2.38, "Pb–Br": 3.0, "Cs–Br": 3.61}, "neighbours": {"Cs": "9 Br at 3.61 to 4.14 Å [1 more Br at 4.58 Å]", "Li": "3 Br (1 at 2.38 and 2 at 2.39 Å) [LiBr₃ trigonal plane]", "Pb": "6 Br at 3.00 Å [PbBr₆ octahedron, angles 83 to 97°]", "Br1": "1 Li at 2.38 Å, 1 Pb at 3.00 Å and 3 Cs (1 at 3.65 and 2 at 4.12 Å)", "Br2": "1 Li at 2.39 Å, 1 Pb at 3.00 Å and 3 Cs (1 at 3.61, 1 at 3.78 and 1 at 4.14 Å)"}, "shortest_distances_of_other_pairs_Å": {"Li–Li": 3.55}, "lowest_mixture_of_other_formulas": [{"formula": "LiBr", "space_group": "Fm-3m", "share_of_atoms": 0.364, "formation_energy_eV_per_atom": -1.736, "structure_is_from": "the Materials Project"}, {"formula": "Cs4PbBr6", "space_group": "R-3c", "share_of_atoms": 0.333, "formation_energy_eV_per_atom": -1.802, "structure_is_from": "the Materials Project"}, {"formula": "CsPbBr3", "space_group": "Pnma", "share_of_atoms": 0.303, "formation_energy_eV_per_atom": -1.491, "structure_is_from": "the Materials Project"}], "energy_above_that_mixture_meV_per_atom": 65}, "structure": {"cell": {"a": 13.736, "b": 7.898, "c": 8.208, "beta": 116.56}, "sites": [["Cs", "4i", 0.2184, 0, 0.6893], ["Li", "4i", 0.4359, 0, 0.2585], ["Pb", "2a", 0, 0, 0], ["Br", "4i", 0.2435, 0, 0.1508], ["Br", "8j", 0.0434, 0.251, 0.2996]], "relaxed_in": "r²SCAN+rVV10", "before_relaxation": {"source": "a calculated one from the Alexandria database", "space_group": "C2/m", "cell": {"a": 13.837, "b": 8.088, "c": 8.716, "beta": 116.69}, "sites": [["Cs", "4i", 0.2095, 0, 0.6819], ["Li", "4i", 0.4387, 0, 0.2382], ["Pb", "2a", 0, 0, 0], ["Br", "4i", 0.2433, 0, 0.1236], ["Br", "8j", 0.0455, 0.2484, 0.2902]]}}, "notes_on_the_results": {"notes": ["DFT reaches this structure both by itself and after a learned potential has taken the relaxation's first steps. No distortion of lower symmetry was looked for, except any that an order of spins or orbitals brings, so the crystal may be unstable against one.", "Through its 3 Br, Li shares corners with 3 Pb. Through its 6 Br, Pb shares corners with 6 Li. That count leaves out Cs.", "No moments survive from a start with parallel spins.", "The band gap is indirect, from a point near k = (0, 0.44, 0.5) to the zone-boundary point k = (0.5, 0.5, 0). The least direct gap lies at the zone-boundary point k = (0.5, 0.5, 0). Here k is in the reciprocal axes of the conventional cell."], "on_the_method": {"known_error": "On compounds with a large volume per atom in our tests, it missed measured formation enthalpies by 0.06 eV per atom and volumes by 1.7% on average. Its competing phases and elements may have used any of our builds. Put on one zero, their energies agreed within 0.13 meV per atom in nine of ten, but about one magnetic run in fifty ended in another state."}}, "run_times": {"relaxation_and_ground_state": ["The learned potential PET-MAD, first guess at the structure, which DFT may not use (11 atoms): 11 s on 4 vCPUs (AMD EPYC).", "r²SCAN+rVV10 single point, 3 runs (11 atoms): from 9 s (3×3×3 k-mesh) to 24 s (3×3×3 k-mesh, spin-polarised) on 4 vCPUs (Intel Xeon), summing to 54 s.", "r²SCAN+rVV10 relaxation, 3 runs (11 atoms): from 7 s (24 k-points, 2 steps) to 11 s (120 k-points, 2 steps) on 16 vCPUs (Intel Xeon), summing to 27 s.", "r²SCAN+rVV10 relaxation (11 atoms, 16 k-points, 5 steps): 22 s on 4 vCPUs (Intel Xeon).", "r²SCAN+rVV10 single point with band energies, 3 runs (11 atoms, 3×3×3 k-mesh): from 7 s (bands at 34 k-points) to 15 s (bands at 78 k-points) on 16 vCPUs (Intel Xeon), summing to 33 s.", "r²SCAN+rVV10+SOC single point with band energies, 2 runs (11 atoms, 3×3×3 k-mesh): 10 s (bands at 9 k-points) and 11 s (with a search for the band edges over many further k-points) on 16 vCPUs (Intel Xeon).", "Together these used 27 vCPU-minutes."]}}